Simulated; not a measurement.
{"formula": "Nb3V8Ru", "space_group": "R3m", "property": "electric field gradients and quadrupole couplings", "method": {"name": "r²SCAN", "program": "dft", "known_error": "In our tests on 74 crystals, 83 quadrupole couplings of various elements lay typically 10% from the measured ones, and within 25% four times in five, though small ones can be far off."}, "notes": ["The gradients are for atoms at rest. Vzz is the tensor's principal value of largest size. A coupling is the size of eQVzz/h, for the isotope's tabulated quadrupole moment Q (Stone, IAEA, INDC(NDS)-0833, 2021). A site's number counts its element's sites in the structure's order."], "caution": "Some of these results are doubtful; see the notes after them.", "values": {"sites": {"Nb1": {"Vzz_1e21_V_per_m2": -1.87, "asymmetry": 0.0, "Vzz_axis": "along c (towards a neighbouring Nb)", "isotope": "93Nb", "quadrupole_coupling_size_MHz": 14.4, "highest_NQR_line_MHz": 2.41}, "Nb2": {"Vzz_1e21_V_per_m2": 0.91, "asymmetry": 0.0, "Vzz_axis": "along c (towards a neighbouring Nb)", "isotope": "93Nb", "quadrupole_coupling_size_MHz": 7.02, "highest_NQR_line_MHz": 1.17}, "Nb3": {"Vzz_1e21_V_per_m2": 1.09, "asymmetry": 0.0, "Vzz_axis": "along c (towards a neighbouring Ru)", "isotope": "93Nb", "quadrupole_coupling_size_MHz": 8.47, "highest_NQR_line_MHz": 1.41}, "V1": {"Vzz_1e21_V_per_m2": 0.5, "asymmetry": 0.0, "isotope": "51V", "quadrupole_coupling_size_MHz": 0.624, "highest_NQR_line_MHz": 0.134}, "V2": {"Vzz_1e21_V_per_m2": 1.57, "asymmetry": 0.0, "isotope": "51V", "quadrupole_coupling_size_MHz": 1.97, "highest_NQR_line_MHz": 0.422}, "V3": {"Vzz_1e21_V_per_m2": 1.64, "asymmetry": 0.65, "isotope": "51V", "quadrupole_coupling_size_MHz": 2.06, "highest_NQR_line_MHz": 0.422}, "V4": {"Vzz_1e21_V_per_m2": -1.03, "asymmetry": 0.99, "isotope": "51V", "quadrupole_coupling_size_MHz": 1.29, "highest_NQR_line_MHz": 0.248}, "Ru": {"Vzz_1e21_V_per_m2": -1.21, "asymmetry": 0.0, "isotope": "101Ru", "quadrupole_coupling_size_MHz": 13.5, "highest_NQR_line_MHz": 4.04}}}, "structure": {"cell": {"a": 5.005, "c": 24.343}, "sites": [["Nb", "3a", 0, 0, 0], ["Nb", "3a", 0, 0, 0.1252], ["Nb", "3a", 0, 0, 0.5004], ["V", "3a", 0, 0, 0.312], ["V", "3a", 0, 0, 0.8136], ["V", "9b", 0.1671, 0.8329, 0.3944], ["V", "9b", 0.1664, 0.8336, 0.8975], ["Ru", "3a", 0, 0, 0.625]], "relaxed_in": "r²SCAN", "starting_structure": "a calculated one from the Alexandria database"}, "ground_state": {"method": "r²SCAN", "program": "dft", "energy_above_hull_meV_per_atom": 91, "magnetic_order": "none"}, "notes_on_the_results": {"notes": ["By Löwdin's projections, Nb1's d orbitals hold 4.29 electrons, and dxy + dx²−y² − (dxz + dyz)/2 − dz² is −0.10, with z along the axis of Vzz; Nb2's d orbitals hold 4.31 electrons, and dxy + dx²−y² − (dxz + dyz)/2 − dz² is +0.04, with z along the axis of Vzz; Nb3's d orbitals hold 4.30 electrons, and dxy + dx²−y² − (dxz + dyz)/2 − dz² is +0.07, with z along the axis of Vzz. These counts move charge from anions to cations, so they compare only between sites with like neighbours, and to about 0.03 electron. A positive imbalance makes Vzz more positive, but uneven p orbitals, which aren't counted, often outweigh it.", "At V1, V2, V3, V4 and Ru, a coarser mesh of k-points may change the gradient by up to a quarter, or by 0.04 × 10²¹ V/m² where it is small.", "Where the asymmetry is near 1, Vzz's sign and axis say little."]}, "run_times": {"this_property": ["r²SCAN single point with electric field gradients (12 atoms, 1,323 k-points): 31 s on 16 vCPUs (Intel Xeon).", "r²SCAN single point with electric field gradients (12 atoms, 500 k-points): 24 s on 4 vCPUs (AMD EPYC).", "r²SCAN single point (12 atoms, 500 k-points): 80 s on 4 vCPUs (Intel Xeon).", "Together these used 15 vCPU-minutes."]}}